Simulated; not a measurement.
{"formula": "Bi2O2(SO4)", "space_group": "C2/c", "property": "lattice thermal conductivity", "of": {"temperature_K": 600}, "method": {"name": "the phonons' Boltzmann equation with three-phonon, four-phonon and isotope scattering, and wave-like tunnelling between branches, on forces from r²SCAN", "program": "The DFT code, phono3py 4.13 and FourPhonon 1.3, with our own scripts for the force constants", "known_error": "In our tests near 300 K, some in PBEsol, crystals that were too anharmonic for this method or had imaginary modes came out at 0.3 to 4 times the measured value."}, "notes": ["The crystal is taken as perfectly ordered, and any mixing of its elements on one kind of site, as in a solid solution, would usually lower the conductivity, and greatly if their masses differ widely.", "Wavevectors q are in the reciprocal axes of the conventional cell.", "The vibrations are calculated without spin–orbit coupling, which can shift them with such heavy atoms.", "The remaining notes are on the crystal's structure and ground state.", "With spin–orbit coupling a gap in r²SCAN is usually too narrow, so it needn't be nearer the real one than the gap without."], "caution": "Some of these results are doubtful; see the notes after them.", "structure": {"cell": {"a": 14.227, "b": 4.229, "c": 8.191, "beta": 106.66}, "sites": [["Bi", "8f", 0.1678, -0.0115, 0.0833], ["S", "4e", 0, 0.4499, 0.25], ["O", "8f", 0.0084, 0.246, 0.4006], ["O", "8f", 0.09, 0.3561, 0.7826], ["O", "8f", 0.248, 0.4735, 0.622]], "relaxed_in": "r²SCAN", "starting_structure": "a calculated one from the Open Quantum Materials Database"}, "values": {"conductivity_W_per_m_K": null}, "ground_state": {"method": "r²SCAN", "program": "dft", "energy_above_hull_meV_per_atom": 0, "magnetic_order": "none"}, "notes_on_the_results": {"notes": ["The conductivity isn't settled, since at 600 K the calculated widths of its phonons are on average 15.6% of their frequencies, counting none as over 100%, and we trust this perturbation theory only up to 8%. Without four-phonon scattering, whose calculated rates are unsure once they are so high, the mean width would be 9.4%. The fitted force constants give no imaginary phonon.", "The solution itself came to 1.01 W/(m K), as a mean over directions. That and the figures below may be far off, and count as no values. In our tests, crystals that were too anharmonic mostly came out at 0.4 to 0.9 times their measured conductivities, but CuI at 4 times. The force constants were fitted to the forces in 78 randomly displaced supercells, with Born charges found by perturbation theory with r²SCAN.", "By direction, the solution came to 0.79 W/(m K) along a, 1.01 along b and 1.26 along c, and its principal values are 0.75, 1.01 and 1.26. The lowest lies 1° from the normal to b and c.", "The heat capacity is 2.84 MJ/(m³ K). In displacements as large as classical thermal motion's, the cubic forces are 18% of the harmonic ones. The strongest bonds set that figure, which says little of a loosely held atom. Over all the modes, most of which carry little heat, the phonons' widths are on average 15.6% of their frequencies, and would be 9.4% without four-phonon scattering. Four-phonon collisions make 27% of the scattering of those that carry the heat.", "Half of the heat is carried by phonons below 65 cm⁻¹, and nine tenths below 462, in a spectrum that reaches 1172 and whose widest gap runs from 639 to 988. Half is carried by free paths of over 0.82 nm, in modes that hold 3.2% of the heat capacity. Half is carried by phonons that are faster than 1.9 km/s, and half by those that live longer than 0.84 ps. These medians follow whichever modes still carry the heat, so more scattering can raise them.", "By frequency, in steps of 100 cm⁻¹ from zero, the shares of the heat are 59, 13, 9, 4, 8 and 3%, with 5% above 600. By branch, counted from the lowest at each wavevector, the first 6 carry 16, 20, 12, 2, 1 and 2%, and the other 48 together 47%.", "These are the 8 modes with the largest shares of the heat on this mesh of 462 wavevectors, each with its number of equivalent wavevectors, its frequency, speed and lifetime, and their joint share: branch 3 at q = (0, 0, 1/7), ×2, 28 cm⁻¹, 4.4 km/s, 5.0 ps, 2.9%; branch 3 at q = (1/3, 0, 0), ×2, 35 cm⁻¹, 4.0 km/s, 3.8 ps, 2.5%; branch 2 at q = (0, 0, 1/7), ×2, 15 cm⁻¹, 2.5 km/s, 11 ps, 2.0%; branch 2 at q = (0, 1/11, 0), ×2, 20 cm⁻¹, 2.6 km/s, 8.1 ps, 2.0%; branch 1 at q = (1/3, 0, −1/7), ×2, 19 cm⁻¹, 2.1 km/s, 10 ps, 1.8%; branch 2 at q = (1/3, 1/11, −1/7), ×4, 26 cm⁻¹, 2.1 km/s, 5.7 ps, 1.5%; branch 1 at q = (0, 1/11, 1/7), ×4, 19 cm⁻¹, 2.0 km/s, 5.4 ps, 1.4%; branch 3 at q = (1/3, 0, −1/7), ×2, 38 cm⁻¹, 3.9 km/s, 2.2 ps, 1.3%. The modes nearest Γ also stand for the longer waves that the mesh misses, so their shares, and those of the lowest frequencies, depend on the mesh. The four-phonon rates are sampled at random, so the lifetime and share of a mode that is scattered mostly that way can be far off.", "It would be 17% higher without four-phonon scattering, the same with one isotope of each element, and the same by relaxation times. Tunnelling between modes gives 62% of it, or 0.63 W/(m K), which is left out of the shares of the heat above. Our own correction for the longest sound waves, which phono3py's mesh samples poorly, gives 4% of the conductivity. In grains of 100 nm, whose walls scatter every phonon, it is 0.98 W/(m K), or 97% as much. Of the heat in those grains, tunnelling aside, half is carried below 76 cm⁻¹ and nine tenths below 475, and the lowest three branches carry 45%. With the bulk crystal's tunnelling, the conductivity within such a grain is 0.77 W/(m K) along a, 1.00 along b and 1.23 along c. Tunnelling isn't calculated again for the mean values without four-phonon scattering, with one isotope of each element and in grains, but is held at 0.63 W/(m K).", "By the fitted force constants, the lowest optical mode at Γ is 64 cm⁻¹, with 100% of its kinetic energy on Bi; and the lowest mode of the waves that double the cell, at the zone-boundary point q = (1, 0, 0), is 32 cm⁻¹, moving the atoms mostly along c, with 97% of its kinetic energy on Bi. Under 40 cm⁻¹ the fit can be off by tens of cm⁻¹, and can hide a weak instability.", "At 600 K its phonons are strongly damped. Heat then also shifts their frequencies, which is left out, and can change the value by a third or more.", "A separate calculation of its harmonic spectrum, by frozen waves, found no imaginary mode at its own wavevectors.", "The remaining notes are on the crystal's structure and ground state.", "Without spin–orbit coupling, a wide gap in r²SCAN of an oxide of Bi is typically within about 10% of the measured edge of absorption."]}, "run_times": {"this_property": ["Drawing of randomly displaced supercells: 2 s on 4 vCPUs (AMD EPYC).", "r²SCAN single point, 72 runs: from 7 s (54 atoms, 2×2×2 k-mesh) to 21 s (90 atoms, 2×2×2 k-mesh) on 16 vCPUs (AMD EPYC), summing to 14 min.", "r²SCAN single point, 10 runs: from 21 s to 25 s (both of those: 54 atoms, 6 k-points) on 4 vCPUs (AMD EPYC), summing to 3.8 min.", "r²SCAN DFPT permittivity and Born charges with their ground state (18 atoms, 36 k-points, further k-points of its own for the field's response): 16 s on 16 vCPUs (AMD EPYC).", "phono3py and FourPhonon, phonon Boltzmann transport with three-phonon scattering and randomly sampled four-phonon processes, after a fit of force constants to given forces (18 atoms, 462 three-phonon q-points): 6.6 min on 16 vCPUs (Intel Xeon).", "Together these used 5.9 vCPU-hours."]}}